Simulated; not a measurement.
{"series": "Core levels after adsorption of compounds of Hf on hydroxylated anatase TiO₂(001), with 4.7 terminal OH per nm²", "what_changes": "the ligands", "about": "These values are gathered from the members' own records, and the series may have further members that aren't given here. A pair of members is compared in the methods that have both. The methods disagree on it if two put it in opposite orders, each by more than any stated margin, and it's otherwise too close to tell if one is within that margin. Signs are counted likewise. A percentage is null where the mean size is within the margin. Agreement between methods doesn't show that they're right.", "quantities": [{"quantity": "Hf 4f7/2 binding energy from the clean face's vacuum level, in eV", "methods_and_checks": ["Plane-wave PAW DFT in VASP 6.6.1, as the difference of total energies with and without a core hole, corrected on a surface for the hole's periodic images. Each functional takes the same structure, which r²SCAN+rVV10 in our DFT code relaxed, mostly from a learned potential's proposal. Each element's binding energies are tied to one measured line, so the functionals' agreement on their size shows little, and it's their changes between members that test them. The runs have a frozen core, and on our test molecules r²SCAN's 2p shifts of Al, Si, P and S were on average 6 to 7% larger than all-electron PySCF's, by up to 0.6 eV, and some metals' were off by as large a share or more. A small shift whose initial- and final-state parts nearly cancel can be off by a larger one. A member with unlike atoms of an element gives the sort that its note names. Unless the quantity names an element, that atom can be of another element from one member to the next, as the one that binds comes first. Outside metals each face has its own zero, its vacuum level, so a change of binding energy between faces includes that of their potentials, and spectra wouldn't show it as it stands. Members can differ in their site and coverage, and their own records have the known errors."], "members": [{"member": "HfF4", "note": "4f7/2 of Hf in HfF4, bonded to 4 F, and to 3 O of the surface; its sort is unchecked against measurements", "r²SCAN": 22.82, "HSE06": 22.91, "PBEsol": 22.34}, {"member": "HfCl4", "note": "4f7/2 of Hf in HfCl4, bonded to 4 Cl, and to 3 O of the surface; its sort is unchecked against measurements", "r²SCAN": 22.66, "HSE06": 22.73, "PBEsol": 22.18}, {"member": "HfBr4", "note": "4f7/2 of Hf in HfBr4, bonded to 4 Br, and to 4 O of the surface; its own record has a doubt; its sort is unchecked against measurements", "r²SCAN": 22.39, "HSE06": 22.42, "PBEsol": 21.93}, {"member": "HfI4", "note": "4f7/2 of Hf in HfI4, bonded to 4 I, and to 2 O of the surface; its sort is unchecked against measurements", "r²SCAN": 22.38, "HSE06": 22.46, "PBEsol": 21.95}, {"member": "Hf(OMe)4", "note": "4f7/2 of Hf in Hf(OMe)4, bonded to 4 O, and to 2 O of the surface; its sort is unchecked against measurements", "r²SCAN": 22.26, "HSE06": 22.32, "PBEsol": 21.82}, {"member": "Hf(NMe2)4", "note": "4f7/2 of Hf in Hf(NMe2)4, bonded to 4 N, and to 2 O of the surface; its sort is unchecked against measurements", "r²SCAN": 21.42, "HSE06": 21.45, "PBEsol": 21.04}, {"member": "HfCp(NMe2)3", "note": "4f7/2 of Hf in HfCp(NMe2)3, bonded to 3 N and 5 C; its sort is unchecked against measurements", "r²SCAN": 21.16, "HSE06": 21.13, "PBEsol": 20.82}], "agreement": {"margin": 0.1, "all methods": {"on_each_member's_sign": {"agree": 7, "disagree": 0}, "on_each_pair's_order": {"agree": 19, "disagree": 0, "too_close_to_tell": 2}}, "HSE06 against r²SCAN": {"on_each_member's_sign": {"agree": 7, "disagree": 0}, "on_each_pair's_order": {"agree": 19, "disagree": 0, "too_close_to_tell": 2}, "mean_difference": 0.0471, "mean_absolute_difference_as_percent_of_the_mean_size": 0.3, "mean_absolute_difference_in_changes_between_members_as_percent_of_their_mean_size": 6.6}, "PBEsol against r²SCAN": {"on_each_member's_sign": {"agree": 7, "disagree": 0}, "on_each_pair's_order": {"agree": 20, "disagree": 0, "too_close_to_tell": 1}, "mean_absolute_difference_as_percent_of_the_mean_size": 1.9, "mean_absolute_difference_in_changes_between_members_as_percent_of_their_mean_size": 8.6}}}, {"quantity": "shift of the named atom's line from the free molecule's, in eV", "methods_and_checks": ["Plane-wave PAW DFT in VASP 6.6.1, as the difference of total energies with and without a core hole, corrected on a surface for the hole's periodic images. Each functional takes the same structure, which r²SCAN+rVV10 in our DFT code relaxed, mostly from a learned potential's proposal. Each element's binding energies are tied to one measured line, so the functionals' agreement on their size shows little, and it's their changes between members that test them. The runs have a frozen core, and on our test molecules r²SCAN's 2p shifts of Al, Si, P and S were on average 6 to 7% larger than all-electron PySCF's, by up to 0.6 eV, and some metals' were off by as large a share or more. A small shift whose initial- and final-state parts nearly cancel can be off by a larger one. A member with unlike atoms of an element gives the sort that its note names. Unless the quantity names an element, that atom can be of another element from one member to the next, as the one that binds comes first. Outside metals each face has its own zero, its vacuum level, so a change of binding energy between faces includes that of their potentials, and spectra wouldn't show it as it stands. Members can differ in their site and coverage, and their own records have the known errors."], "members": [{"member": "HfF4", "note": "4f7/2 of Hf in HfF4, bonded to 4 F, and to 3 O of the surface; counted from free HfF4's Hf bonded to 4 F; its sort is unchecked against measurements", "r²SCAN": -2.39, "HSE06": -2.37, "PBEsol": -2.52}, {"member": "HfCl4", "note": "4f7/2 of Hf in HfCl4, bonded to 4 Cl, and to 3 O of the surface; counted from free HfCl4's Hf bonded to 4 Cl; its sort is unchecked against measurements", "r²SCAN": -1.61, "HSE06": -1.54, "PBEsol": -1.71}, {"member": "HfBr4", "note": "4f7/2 of Hf in HfBr4, bonded to 4 Br, and to 4 O of the surface; counted from free HfBr4's Hf bonded to 4 Br; its own record has a doubt; its sort is unchecked against measurements", "r²SCAN": -1.49, "HSE06": -1.45, "PBEsol": -1.57}, {"member": "HfI4", "note": "4f7/2 of Hf in HfI4, bonded to 4 I, and to 2 O of the surface; counted from free HfI4's Hf bonded to 4 I; its sort is unchecked against measurements", "r²SCAN": -0.92, "HSE06": -0.87, "PBEsol": -1.0}, {"member": "Hf(OMe)4", "note": "4f7/2 of Hf in Hf(OMe)4, bonded to 4 O, and to 2 O of the surface; counted from free Hf(OMe)4's Hf bonded to 4 O; its sort is unchecked against measurements", "r²SCAN": 0.73, "HSE06": 0.78, "PBEsol": 0.62}, {"member": "Hf(NMe2)4", "note": "4f7/2 of Hf in Hf(NMe2)4, bonded to 4 N, and to 2 O of the surface; counted from free Hf(NMe2)4's Hf bonded to 4 N; its sort is unchecked against measurements", "r²SCAN": 1.23, "HSE06": 1.26, "PBEsol": 1.12}, {"member": "HfCp(NMe2)3", "note": "4f7/2 of Hf in HfCp(NMe2)3, bonded to 3 N and 5 C; counted from free HfCp(NMe2)3's Hf bonded to 3 N and 5 C; its sort is unchecked against measurements", "r²SCAN": 0.71, "HSE06": 0.74, "PBEsol": 0.65}], "agreement": {"margin": 0.1, "all methods": {"on_each_member's_sign": {"agree": 7, "disagree": 0}, "on_each_pair's_order": {"agree": 19, "disagree": 0, "too_close_to_tell": 2}}, "HSE06 against r²SCAN": {"on_each_member's_sign": {"agree": 7, "disagree": 0}, "on_each_pair's_order": {"agree": 19, "disagree": 0, "too_close_to_tell": 2}, "mean_difference": 0.0414, "mean_absolute_difference_as_percent_of_the_mean_size": 3.2, "mean_absolute_difference_in_changes_between_members_as_percent_of_their_mean_size": 1.2}, "PBEsol against r²SCAN": {"on_each_member's_sign": {"agree": 7, "disagree": 0}, "on_each_pair's_order": {"agree": 20, "disagree": 0, "too_close_to_tell": 1}, "mean_difference": -0.0957, "mean_absolute_difference_as_percent_of_the_mean_size": 7.4, "mean_absolute_difference_in_changes_between_members_as_percent_of_their_mean_size": 1.7}}}, {"quantity": "shift from the substrate's own line, of a surface atom that the species has changed, in eV", "methods_and_checks": ["Plane-wave PAW DFT in VASP 6.6.1, as the difference of total energies with and without a core hole, corrected on a surface for the hole's periodic images. Each functional takes the same structure, which r²SCAN+rVV10 in our DFT code relaxed, mostly from a learned potential's proposal. Each element's binding energies are tied to one measured line, so the functionals' agreement on their size shows little, and it's their changes between members that test them. The runs have a frozen core, and on our test molecules r²SCAN's 2p shifts of Al, Si, P and S were on average 6 to 7% larger than all-electron PySCF's, by up to 0.6 eV, and some metals' were off by as large a share or more. A small shift whose initial- and final-state parts nearly cancel can be off by a larger one. A member with unlike atoms of an element gives the sort that its note names. Unless the quantity names an element, that atom can be of another element from one member to the next, as the one that binds comes first. Outside metals each face has its own zero, its vacuum level, so a change of binding energy between faces includes that of their potentials, and spectra wouldn't show it as it stands. Members can differ in their site and coverage, and their own records have the known errors."], "members": [{"member": "HfF4", "note": "2p3/2 of surface Ti bonded to 5 O, and to F of the species; its sort is unchecked against measurements", "r²SCAN": 0.04, "HSE06": 0.02, "PBEsol": 0.02}, {"member": "HfCl4", "note": "2p3/2 of surface Ti bonded to 5 O, and to Cl of the species; its own record has a doubt; its sort is unchecked against measurements. Its energy was slow to settle, probably as electrons drifted into a level that the hole pulls down, so every functional's value may include some or all of that transfer.", "PBEsol": -0.16}, {"member": "HfBr4", "note": "1s of surface O bonded to 2 Ti, and to Hf of the species; its own record has a doubt; its sort is unchecked against measurements", "r²SCAN": -0.2, "HSE06": -0.21, "PBEsol": -0.16}, {"member": "HfI4", "note": "2p3/2 of surface Ti bonded to 5 O, and to I of the species; its own record has a doubt; its sort is unchecked against measurements. Its energy was slow to settle, probably as electrons drifted into a level that the hole pulls down, so every functional's value may include some or all of that transfer.", "HSE06": -0.46, "PBEsol": -0.38}, {"member": "Hf(OMe)4", "note": "2p3/2 of surface Ti bonded to 5 O, and to O of the species; its sort is unchecked against measurements", "r²SCAN": -0.1, "HSE06": -0.1, "PBEsol": -0.11}, {"member": "Hf(NMe2)4", "note": "2p3/2 of surface Ti bonded to 5 O, and to N of the species; its own record has a doubt; its sort is unchecked against measurements. Its energy was slow to settle, probably as electrons drifted into a level that the hole pulls down, so every functional's value may include some or all of that transfer.", "HSE06": -0.41, "PBEsol": -0.31}, {"member": "HfCp(NMe2)3", "note": "2p3/2 of surface Ti bonded to 5 O, and to N of the species; its own record has a doubt; its sort is unchecked against measurements. Its energy was slow to settle, probably as electrons drifted into a level that the hole pulls down, so every functional's value may include some or all of that transfer.", "HSE06": -0.29, "PBEsol": -0.22}]}, {"quantity": "C 1s binding energy from the clean face's vacuum level, in eV", "methods_and_checks": ["Plane-wave PAW DFT in VASP 6.6.1, as the difference of total energies with and without a core hole, corrected on a surface for the hole's periodic images. Each functional takes the same structure, which r²SCAN+rVV10 in our DFT code relaxed, mostly from a learned potential's proposal. Each element's binding energies are tied to one measured line, so the functionals' agreement on their size shows little, and it's their changes between members that test them. The runs have a frozen core, and on our test molecules r²SCAN's 2p shifts of Al, Si, P and S were on average 6 to 7% larger than all-electron PySCF's, by up to 0.6 eV, and some metals' were off by as large a share or more. A small shift whose initial- and final-state parts nearly cancel can be off by a larger one. A member with unlike atoms of an element gives the sort that its note names. Unless the quantity names an element, that atom can be of another element from one member to the next, as the one that binds comes first. Outside metals each face has its own zero, its vacuum level, so a change of binding energy between faces includes that of their potentials, and spectra wouldn't show it as it stands. Members can differ in their site and coverage, and their own records have the known errors."], "members": [{"member": "Hf(OMe)4", "note": "1s of C in Hf(OMe)4, bonded to 3 H and O; its sort is unchecked against measurements", "r²SCAN": 291.79, "HSE06": 291.87, "PBEsol": 291.67}, {"member": "Hf(NMe2)4", "note": "1s of C in Hf(NMe2)4, bonded to 3 H and N; its sort is unchecked against measurements", "r²SCAN": 290.83, "HSE06": 290.86, "PBEsol": 290.79}, {"member": "HfCp(NMe2)3", "note": "1s of C in HfCp(NMe2)3, bonded to 3 H and N; the mean of 2 at 290.28 and 4 at 291.24 in r²SCAN; its sort is unchecked against measurements", "r²SCAN": 290.92, "HSE06": 290.96, "PBEsol": 290.86}], "agreement": {"margin": 0.1, "all methods": {"on_each_member's_sign": {"agree": 3, "disagree": 0}, "on_each_pair's_order": {"agree": 2, "disagree": 0, "too_close_to_tell": 1}}, "HSE06 against r²SCAN": {"on_each_member's_sign": {"agree": 3, "disagree": 0}, "on_each_pair's_order": {"agree": 2, "disagree": 0, "too_close_to_tell": 1}, "mean_difference": 0.05, "mean_absolute_difference_as_percent_of_the_mean_size": 0.0, "mean_absolute_difference_in_changes_between_members_as_percent_of_their_mean_size": 5.2}, "PBEsol against r²SCAN": {"on_each_member's_sign": {"agree": 3, "disagree": 0}, "on_each_pair's_order": {"agree": 2, "disagree": 0, "too_close_to_tell": 1}, "mean_difference": -0.0733, "mean_absolute_difference_as_percent_of_the_mean_size": 0.0, "mean_absolute_difference_in_changes_between_members_as_percent_of_their_mean_size": 8.3}}}, {"quantity": "N 1s binding energy from the clean face's vacuum level, in eV", "methods_and_checks": ["Plane-wave PAW DFT in VASP 6.6.1, as the difference of total energies with and without a core hole, corrected on a surface for the hole's periodic images. Each functional takes the same structure, which r²SCAN+rVV10 in our DFT code relaxed, mostly from a learned potential's proposal. Each element's binding energies are tied to one measured line, so the functionals' agreement on their size shows little, and it's their changes between members that test them. The runs have a frozen core, and on our test molecules r²SCAN's 2p shifts of Al, Si, P and S were on average 6 to 7% larger than all-electron PySCF's, by up to 0.6 eV, and some metals' were off by as large a share or more. A small shift whose initial- and final-state parts nearly cancel can be off by a larger one. A member with unlike atoms of an element gives the sort that its note names. Unless the quantity names an element, that atom can be of another element from one member to the next, as the one that binds comes first. Outside metals each face has its own zero, its vacuum level, so a change of binding energy between faces includes that of their potentials, and spectra wouldn't show it as it stands. Members can differ in their site and coverage, and their own records have the known errors."], "members": [{"member": "Hf(NMe2)4", "note": "1s of N in Hf(NMe2)4, bonded to 2 C and Hf, and to Ti of the surface; its sort is unchecked against measurements", "r²SCAN": 403.34, "HSE06": 403.5, "PBEsol": 403.45}, {"member": "HfCp(NMe2)3", "note": "1s of N in HfCp(NMe2)3, bonded to 2 C and Hf, and to Ti of the surface; its sort is unchecked against measurements", "r²SCAN": 403.8, "HSE06": 403.93, "PBEsol": 403.9}], "agreement": {"margin": 0.1, "all methods": {"on_each_member's_sign": {"agree": 2, "disagree": 0}, "on_each_pair's_order": {"agree": 1, "disagree": 0}}, "HSE06 against r²SCAN": {"on_each_member's_sign": {"agree": 2, "disagree": 0}, "on_each_pair's_order": {"agree": 1, "disagree": 0}, "mean_difference": 0.145, "mean_absolute_difference_as_percent_of_the_mean_size": 0.0, "mean_absolute_difference_in_changes_between_members_as_percent_of_their_mean_size": 6.5}, "PBEsol against r²SCAN": {"on_each_member's_sign": {"agree": 2, "disagree": 0}, "on_each_pair's_order": {"agree": 1, "disagree": 0}, "mean_difference": 0.105, "mean_absolute_difference_as_percent_of_the_mean_size": 0.0, "mean_absolute_difference_in_changes_between_members_as_percent_of_their_mean_size": 2.2}}}]}